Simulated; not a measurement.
{"formula": "Ca2BN2H", "space_group": "Pnma", "property": "surface energy and band edges", "of": {"face": "(0 0 1)", "termination": "Ca, with N at 0.40 Å beneath it as cut"}, "method": {"name": "r²SCAN on a slab, with HSE06 for the band edges that are marked so", "program": "dft", "known_error": "In our tests on ten faces, ionisation energies were on average 0.4 eV off in HSE06 and 0.8 in r²SCAN, and up to 1.1 and 1.7 too low (MgO), and seven faces' affinities 0.3 and 0.4 eV off on average, and up to 0.9 and 1.2; the surface energy is untested."}, "notes": ["The band edges are the crystal's own, and leave out the face's states in the gap.", "The cut breaks 17.9 Ca–N (2.47 to 2.56 Å) and 6.0 Ca–H (2.37 Å) bonds per nm², for the two new faces together.", "The slab is bare and stoichiometric. A learned potential (PET-OMat) chose its cut and starting positions, from which r²SCAN relaxed it, with its middle held. A reconstruction may have been missed.", "The remaining notes are on the crystal's structure and ground state.", "The gap in r²SCAN is typically 20 to 30% too narrow, by our tests."], "caution": "Some of these results are doubtful; see the notes after them.", "structure": {"cell": {"a": 9.158, "b": 3.654, "c": 9.953}, "sites": [["Ca", "4c", 0.0264, 0.25, 0.1557], ["Ca", "4c", 0.1768, 0.25, 0.5241], ["B", "4c", 0.2344, 0.25, 0.8236], ["N", "4c", 0.1525, 0.25, 0.9359], ["N", "4c", 0.321, 0.25, 0.7171], ["H", "4c", 0.4592, 0.25, 0.104]], "relaxed_in": "r²SCAN", "starting_structure": "a measured one from the Crystallography Open Database", "slab": {"atoms": 72, "thickness_A": 29.9, "surface_cell": {"a": 3.65, "b": 9.16, "gamma": 90.0}}}, "values": {"surface_energy_J_per_m2": 0.86, "ionisation_energy_eV": 5.1, "electron_affinity_eV": 1.68, "ionisation_energy_hse06_eV": 5.56, "electron_affinity_hse06_eV": 1.32, "gap_at_face_eV": 3.07, "filled_surface_states_above_valence_top_eV": 0.35, "tensile_surface_stress_averaged_over_directions_N_per_m": -0.3, "outer_atoms_move_out_from_slab_middle_A": {"Ca": -0.25}}, "ground_state": {"method": "r²SCAN", "program": "dft", "energy_above_hull_meV_per_atom": 0, "magnetic_order": "none"}, "notes_on_the_results": {"notes": ["Relaxing moves H atoms by up to 1.9 Å, so the values are of a face that has rearranged, and may no longer end as it was cut."]}, "run_times": {"this_property": ["The learned potential PET-OMat, first guess at the structure, which DFT may not use (24 atoms): 12 s on 4 vCPUs (Intel Xeon).", "The learned potential PET-OMat, screening and relaxations of candidate slabs, 3 runs (at most 128 atoms): from 2.7 min (1 face) to 8.8 min (14 faces) on 16 vCPUs, summing to 15 min.", "r²SCAN relaxation in a fixed cell, 6 runs (cell with vacuum): from 22 s (48 atoms, 10 k-points, 6 steps) to 47 s (144 atoms, 4 k-points, 5 steps) on 16 vCPUs (AMD EPYC), summing to 2.8 min.", "r²SCAN single point, 9 runs (cell with vacuum): from 12 s (48 atoms, 8 k-points) to 55 s (144 atoms, 6 k-points) on 16 vCPUs, summing to 3.8 min.", "r²SCAN single point, 3 runs (24 atoms, 54 k-points): 11 to 15 s each on 4 vCPUs, summing to 40 s.", "r²SCAN single point with band energies, 3 runs (cell with vacuum): from 43 s (72 atoms, 18 k-points, bands at 21 k-points) to 2.1 min (144 atoms, 6 k-points, bands at 12 k-points) on 16 vCPUs (AMD EPYC), summing to 3.7 min.", "r²SCAN single point with band energies, 2 runs (24 atoms, bands at 1 k-point): 10 s (20 k-points) and 13 s (32 k-points) on 4 vCPUs (AMD EPYC).", "HSE06 single point with band energies (24 atoms, 20 k-points, bands at 1 k-point): 15 s on 16 vCPUs (AMD EPYC).", "HSE06 single point, 3 runs (cell with vacuum): from 55 s (48 atoms, 8 k-points) to 3.1 min (96 atoms, 4 k-points) on 16 vCPUs, summing to 5.0 min.", "Together these used 8.2 vCPU-hours.", "These runs were for 3 cuts of its faces together."]}}